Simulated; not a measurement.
{"formula": "LiMgVO4", "space_group": "Cmcm", "property": "lattice thermal conductivity", "of": {"temperature_K": 300}, "method": {"name": "the phonons' Boltzmann equation with three-phonon, four-phonon and isotope scattering, and wave-like tunnelling between branches, on forces from r²SCAN", "program": "The DFT code, phono3py 4.13 and FourPhonon 1.3, with our own scripts for the force constants", "known_error": "In our test of r²SCAN near 300 K on 44 crystals that are bonded in three dimensions, it lay typically 13% above single crystals' measured values and 50% above polycrystals', and one in ten was off by a factor of 2."}, "notes": ["The conductivity is a mean over directions, for the perfect lattice as it is at 0 K, whether or not that survives to this temperature.", "The force constants were fitted to the forces in 100 randomly displaced supercells, with Born charges found by perturbation theory with r²SCAN.", "The strongest bonds set the cubic forces' share, which says little of a loosely held atom.", "The carriers' medians are weighted by the heat that each mode carries, and that of the free path needn't be the product of the other two. These medians follow whichever modes still carry the heat, so more scattering can raise them.", "Branches are counted from the lowest at each wavevector.", "The phonons' mesh has 630 wavevectors, and a listed mode's share of the heat is that of all its equivalent wavevectors together. The modes nearest Γ also stand for the longer waves that the mesh misses, so their shares, and those of the lowest frequencies, depend on the mesh.", "Tunnelling between branches is in the conductivity, and is left out of the shares of the heat and of the medians.", "An element's sites are numbered in the order in which the structure lists them.", "Wavevectors q are in the reciprocal axes of the conventional cell.", "The remaining notes are on the crystal's structure and ground state.", "In a chromate or an alkali metal's vanadate, the gap in r²SCAN can be too wide, as four were by 15 to 23% in our tests."], "values": {"conductivity_W_per_m_K": 8.3, "conductivity_by_axis_W_per_m_K": {"a": 8.1, "b": 7.8, "c": 8.9}, "isotopically_pure_conductivity_W_per_m_K": 8.3, "conductivity_in_100_nm_grains_W_per_m_K": 6.2, "conductivity_by_axis_within_one_100_nm_grain_W_per_m_K": {"a": 6.2, "b": 5.7, "c": 6.7}, "frequency_below_which_heat_is_carried_in_100_nm_grains_cm-1": {"50%": 121, "90%": 272}, "percent_of_heat_by_the_lowest_three_branches_in_100_nm_grains": 68, "lattice_thermal_diffusivity_mm2_per_s": 3.0, "isochoric_heat_capacity_MJ_per_m3_K": 2.79, "heat_carriers": {"median_free_path_nm": 22, "median_speed_km_per_s": 3.9, "median_lifetime_ps": 5.1, "percent_of_heat_capacity_that_carries_half_the_heat": 1.5}, "frequency_below_which_heat_is_carried_cm-1": {"50%": 103, "90%": 240}, "percent_of_heat_by_frequency_cm-1": {"0 to 50": 14, "50 to 100": 33, "100 to 150": 30, "150 to 200": 9, "200 to 250": 4, "250 to 300": 4, "300 to 350": 3, "over 350": 3}, "percent_of_heat_by_branch": {"1": 21, "2": 33, "3": 21, "4": 7, "5": 3, "6": 2, "7 to 42": 13}, "modes_that_carry_the_most_heat": [{"branch": 2, "at": "q = (0, 0, 1/7)", "equivalent_wavevectors": 2, "frequency_cm-1": 35, "speed_km_per_s": 4.5, "lifetime_ps": 56, "percent_of_heat": 2.5}, {"branch": 2, "at": "q = (1/9, 0, 1/7)", "equivalent_wavevectors": 4, "frequency_cm-1": 50, "speed_km_per_s": 4.9, "lifetime_ps": 29, "percent_of_heat": 2.5}, {"branch": 2, "at": "q = (0, 1/5, 0)", "equivalent_wavevectors": 2, "frequency_cm-1": 34, "speed_km_per_s": 4.3, "lifetime_ps": 58, "percent_of_heat": 2.4}, {"branch": 2, "at": "q = (1/9, 1/5, 1/7)", "equivalent_wavevectors": 8, "frequency_cm-1": 60, "speed_km_per_s": 5.0, "lifetime_ps": 13, "percent_of_heat": 2.1}, {"branch": 3, "at": "q = (0, 0, 1/7)", "equivalent_wavevectors": 2, "frequency_cm-1": 58, "speed_km_per_s": 7.4, "lifetime_ps": 15, "percent_of_heat": 1.7}, {"branch": 3, "at": "q = (1/9, 1/5, 0)", "equivalent_wavevectors": 4, "frequency_cm-1": 76, "speed_km_per_s": 7.2, "lifetime_ps": 9.3, "percent_of_heat": 1.7}, {"branch": 3, "at": "q = (0, 1/5, 1/7)", "equivalent_wavevectors": 4, "frequency_cm-1": 84, "speed_km_per_s": 7.4, "lifetime_ps": 7.8, "percent_of_heat": 1.6}, {"branch": 3, "at": "q = (1/9, 1/5, 1/7)", "equivalent_wavevectors": 8, "frequency_cm-1": 93, "speed_km_per_s": 6.9, "lifetime_ps": 5.0, "percent_of_heat": 1.5}], "heat_capacity_weighted_anharmonic_linewidth_percent_of_frequency": 3.8, "cubic_forces_at_classical_thermal_displacements_percent_of_harmonic": 16, "four_phonon_percent_of_heat_carrying_phonons_scattering": 8, "tunnelling_percent_of_conductivity": 6}, "structure": {"cell": {"a": 5.624, "b": 8.571, "c": 6.216}, "sites": [["Li", "4c", 0, 0.3376, 0.25], ["Mg", "4a", 0, 0, 0], ["V", "4c", 0, 0.6455, 0.25], ["O", "8f", 0, 0.241, 0.5298], ["O", "8g", 0.2448, 0.5199, 0.25]], "relaxed_in": "r²SCAN", "starting_structure": "a measured one from the Crystallography Open Database"}, "ground_state": {"method": "r²SCAN", "program": "dft", "energy_above_hull_meV_per_atom": 0, "magnetic_order": "none"}, "notes_on_the_results": {"notes": ["The conductivity would be 9% higher without four-phonon scattering, and unchanged in the relaxation-time approximation.", "Our own correction for the longest sound waves, which phono3py's mesh samples poorly, gives 11% of the conductivity.", "The grains' walls are taken to scatter every phonon. The conductivity in grains includes 0.54 W/(m K) of tunnelling, which was calculated again with the walls' scattering added to the modes' widths. The values by axis within one grain include tunnelling.", "Tunnelling isn't calculated again for the mean values without four-phonon scattering and with one isotope of each element, but is held at 0.53 W/(m K).", "By the fitted force constants, the lowest optical mode at Γ is 115 cm⁻¹, moving the atoms mostly along c, with 46% of its kinetic energy on O (45% on O1), 44% on V and 11% on Li; and the lowest mode of the waves that double the cell, at q = (0, 0, 1/2), is 96 cm⁻¹, moving the atoms mostly along a, with 41% of its kinetic energy on O (24% on O2 and 17% on O1), 35% on V and 15% on Mg. A mode can be low because its atoms are heavy, so these shares needn't show which atom is held most loosely.", "A separate calculation of its harmonic spectrum, by frozen waves, found no imaginary mode at its own wavevectors."]}, "run_times": {"this_property": ["Drawing of randomly displaced supercells: 2 s on 4 vCPUs (AMD EPYC).", "r²SCAN single point, 64 runs: from 11 s (42 atoms, 6 k-points) to 27 s (70 atoms, 4 k-points) on 4 vCPUs (AMD EPYC), summing to 22 min.", "r²SCAN single point, 40 runs: from 7 s (70 atoms, 6 k-points) to 18 s (70 atoms, 12 k-points) on 16 vCPUs (AMD EPYC), summing to 6.8 min.", "r²SCAN DFPT permittivity and Born charges with their ground state (14 atoms, 60 k-points, further k-points of its own for the field's response): 7 s on 16 vCPUs (AMD EPYC).", "phono3py and FourPhonon, phonon Boltzmann transport with three-phonon scattering and randomly sampled four-phonon processes, after a fit of force constants to given forces (14 atoms, 630 three-phonon q-points): 5.3 min on 16 vCPUs (AMD EPYC).", "Together these used 4.7 vCPU-hours."]}}